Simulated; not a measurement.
{"formula": "MnBr2", "space_group": "P-3m1", "property": "relaxed structure and ground state", "method": {"name": "rev-vdW-DF2", "program": "VASP 6.6.1", "in_general": "The crystal is relaxed with density functional theory in VASP, a plane-wave PAW code, using rev-vdW-DF2, a nonlocal van der Waals functional, with spin. DFT starts from a learned potential's guess (PET-MAD or PET-OMat) where that lies near the starting structure, and from the starting structure too where the guess goes far. A few collinear magnetic orders are tried wherever a moment survives, and the relaxation keeps the starting symmetry unless such an order lowers it. All this is at 0 K, for perfectly ordered crystals, without zero-point energy, spin–orbit coupling or a Hubbard U. VASP gives the energies, forces and stresses, and our own optimiser moves the atoms and the cell, with the stress corrected for the finite cutoff.", "caveats": ["This functional's exchange is a GGA's, which makes a magnetic insulator's gap far too narrow, or closes it. In our test rev-vdW-DF2 gave NiCl₂ 1.0 eV, where HSE06 gave 4.2."]}, "notes": ["This functional's exchange is a GGA's, which makes a magnetic insulator's gap far too narrow, or closes it. In our test rev-vdW-DF2 gave NiCl₂ 1.0 eV, where HSE06 gave 4.2."], "caution": "Some of these results are doubtful; see the notes after them.", "structure": {"cell": {"a": 3.829, "c": 6.221}, "sites": [["Mn", "1a", 0, 0, 0], ["Br", "2d", "1/3", "2/3", 0.2436]], "relaxed_in": "rev-vdW-DF2", "starting_structure": "a calculated one from the Materials Project", "before_relaxation": {"space_group": "P-3m1", "cell": {"a": 3.871, "c": 6.483}, "sites": [["Mn", "1a", 0, 0, 0], ["Br", "2d", "1/3", "2/3", 0.2321]]}}, "values": {"volume_Å3_per_atom": 26.32, "density_g_per_cm3": 4.52, "formation_energy_eV_per_atom": -0.778, "band_gap_eV": 1.87, "least_direct_gap_eV": 1.89, "magnetic_order": "antiferromagnetic", "net_spin_moment_μB_per_formula_unit": 0.0, "largest_atomic_spin_moment_μB": 4.37}, "notes_on_the_results": {"notes": ["Relaxed MnBr₂: space group P-3m1, 3 atoms in the primitive cell, 26.32 Å³ per atom, 4.52 g/cm³", "Neighbours: Mn has 6 Br at 2.68 Å [MnBr₆ octahedron]. Br has 3 Mn at 2.68 Å. The shortest Mn–Mn distance is 3.83 Å.", "The strongest bonds, judged by their lengths, form layers, and the shortest contact between those is Br–Br at 3.88 Å.", "DFT ends in this structure both from the starting structure and from a learned potential's guess.", "Formation energy: −0.778 eV per atom, from antiferromagnetic γ-Mn (space group I4/mmm, not its usual form) and solid Br₂ (space group Cmce).", "Magnetism: antiferromagnetic, with no net moment. Spins are opposed in 2/3 of the Mn–Mn pairs at 3.83 Å. The moments within atomic spheres, whose radii are about 0.4 of each atom's shortest bond and so grow with it, are Mn ±4.37, Br ±0.03 μB.", "This is the lowest state found from six collinear starts. On the structure relaxed from parallel spins, rougher runs with fewer k-points give the states these energies in meV per Mn, by the share of Mn–Mn pairs that are opposed: this order (2/3 at 3.84 Å, all at 6.22 Å and 1/3 at 6.66 Å), −19.4; 2/3 at 3.84 Å, none at 6.22 Å and 1/3 at 6.66 Å, −19.4; 2/3 at 3.84 Å, none at 6.22 Å and 2/3 at 6.66 Å, −18.1; 2/3 at 3.84 Å, all at 6.22 Å and 2/3 at 6.66 Å, −17.1; parallel, 0. With each relaxed and with the full k-points, this state lies 21 meV per Mn below parallel spins. The list leaves out further states, from −3.8 up.", "By our own fit to the orders' energies, the Mn–Mn pairs at 3.84 Å favour opposed spins, yet this order has 1/3 of them parallel. So a non-collinear order, which this search leaves out, is likely to be lower.", "This order shifts atoms by up to 0.02 Å, which is averaged out in the structure above.", "Band gap (rev-vdW-DF2): 1.87 eV, indirect. The least direct gap is 1.89 eV. That is in the zone of the magnetic cell, which is 4 times as large as the crystal's primitive cell and folds its bands."]}, "run_times": {"this_calculation": ["VASP, rev-vdW-DF2 single point, 11 runs (spin-polarised, light settings): from 18 s (3 atoms, 72 k-points) to 1.9 min (12 atoms, 48 k-points) on 16 vCPUs, summing to 7.8 min.", "The learned potential PET-OMat, finite-difference Hessian to precondition DFT's relaxation, 6 runs: from 9 s (3 atoms) to 10 s (6 atoms) on 4 vCPUs (Intel Xeon), summing to 56 s.", "VASP, rev-vdW-DF2 relaxation, 6 runs (spin-polarised): from 57 s (3 atoms, 75 k-points, 3 steps) to 9.5 min (12 atoms, 72 k-points, 4 steps) on 16 vCPUs, summing to 24 min.", "VASP, rev-vdW-DF2 single point with band energies (12 atoms, 72 k-points, bands at 141 k-points, spin-polarised): 9.8 min on 16 vCPUs (AMD EPYC).", "Together these used 11 vCPU-hours."]}}